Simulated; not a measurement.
{"formula": "LaNi4Al8", "space_group": "I4/mmm", "property": "Bader charges", "method": {"name": "r²SCAN, with Bader's analysis of the density", "program": "our DFT code", "known_error": "In our tests on over 100 crystals, our DFT code's and VASP's mean charges of an element differed by 0.01 e in the median, and by about 0.3 e at most, in perchlorates, where our DFT code's match a calculation with all the electrons."}, "notes": ["Sites are numbered by element in the order of the structure's list, and are given only where an element's atoms differ by 0.05 e or more.", "A Bader charge is not an oxidation state: in a salt it's usually smaller, and in an alloy it also counts how the atoms share the space.", "Our own script averages the atoms' charges, and gives any maximum of the density on a bond between two like atoms of a non-metal or metalloid to those atoms.", "Electrons between the atoms, as in an electride, count as an atom's unless the density has a maximum there."], "values": {"mean_charges_e": {"La": 1.19, "Ni": -1.84, "Al": 0.77}, "charges_of_unlike_sites_e": {"Al1": 0.63, "Al2": 0.91}, "mean_basin_volumes_Å3": {"La": 20.2, "Ni": 19.1, "Al": 11.8}}, "structure": {"cell": {"a": 8.674, "c": 5.07}, "sites": [["La", "2a", 0, 0, 0], ["Ni", "8f", 0.25, 0.25, 0.25], ["Al", "8i", 0.3467, 0, 0], ["Al", "8j", 0.274, 0.5, 0]], "relaxed_in": "r²SCAN", "starting_structure": "a calculated one from the Alexandria database"}, "ground_state": {"method": "r²SCAN", "program": "our DFT code", "energy_above_hull_meV_per_atom": 64, "magnetic_order": "none"}, "run_times": {"this_property": ["Our DFT code, r²SCAN single point with Bader charges (13 atoms, 500 k-points): 46 s on 4 vCPUs (AMD EPYC)."]}}